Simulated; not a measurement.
{"formula": "Sr2Pd3Sn4Bi", "space_group": "P-4m2", "property": "optical response and colour of a metal", "method": {"name": "r²SCAN", "program": "dft", "known_error": "In our tests on 21 metals, its reflectance near 633 nm missed the measured one by 4 percentage points in the median, but by 19 to 28 in copper, TiN and AuAl₂, and in an earlier test by 38 in VN."}, "notes": ["The spectrum is that of independent particles, without local fields or spin–orbit coupling. The free electrons' damping isn't calculated, but taken as 0.1 eV. The transitions between bands are smeared by 0.1 eV, and their lifetimes, which would smooth peaks and dips, are left out.", "A reflectance is a flat surface's at normal incidence, and the colour is that of its mirror reflection in daylight. They and ε are means over polarisations. The film is free-standing and has that mean ε, and the sunlight is AM1.5G. The sphere is far smaller than the wavelength, and a value for a range is a mean over photon energy.", "The lowest plasmon is taken as the first energy at which ε₁ rises through zero with an ε₂ under 2, or under 5 if that zero is sharp. The strongest peak of energy loss can lie far higher. Over 8 eV ε₁ often grazes zero, so the plasmon can be many eV wide, and another zero could have counted. Its energy hasn't been tested against measurement."], "values": {"unscreened_plasma_energy_of_free_electrons_eV": 3.76, "least_unscreened_plasma_energy_over_polarisations_eV": 2.47, "polarisation_of_plasmon_and_onset": "across c", "lowest_plasmon_eV": 11.96, "interband_onset_eV": null, "reflectance_percent": {"450 nm": 49, "550 nm": 53, "633 nm": 57, "650 nm": 58}, "permittivity_at_633_nm": {"ε1": -5.1, "ε2": 15}, "interband_ε2": {"0.5 eV": 72, "0.75 eV": 52, "1 eV": 38, "1.25 eV": 25, "1.5 eV": 23, "2 eV": 14, "3 eV": 10, "5 eV": 5.9}, "plasmonic_quality_−ε1/ε2_at_633_nm": 0.35, "colour_CIELAB": {"L*": 78, "a*": 3, "b*": 3, "C*": 5}, "sunlight_absorbed_by_an_opaque_piece_percent": 40, "daylight_through_a_10_nm_film_percent": 32, "width_of_hyperbolic_range_eV": 0.0, "absorption_of_a_small_sphere_in_water_um2_per_um3": {"400 to 700 nm": 21, "700 to 1350 nm": 5.6}, "mean_interband_ε2_from_800_to_2500_nm": 40}, "structure": {"cell": {"a": 4.642, "c": 11.7}, "sites": [["Sr", "2g", 0, 0.5, 0.265], ["Pd", "1a", 0, 0, 0], ["Pd", "2g", 0, 0.5, 0.621], ["Sn", "1c", 0.5, 0.5, 0.5], ["Sn", "1d", 0, 0, 0.5], ["Sn", "2g", 0, 0.5, 0.844], ["Bi", "1b", 0.5, 0.5, 0]], "relaxed_in": "r²SCAN", "starting_structure": "a calculated one from the Alexandria database"}, "ground_state": {"method": "r²SCAN", "program": "dft", "energy_above_hull_meV_per_atom": 112, "magnetic_order": "none"}, "notes_on_the_results": {"notes": ["The free electrons' plasma energy is 3.76 eV (4.3 across c and 2.5 along c). The plasmon is given for light polarised across c, where the crystal conducts best. That polarisation's ε₁ first rises through zero at 4.16 eV, but with an ε₂ of 7.8 that is too damped to count as a plasmon. The lowest zero that is sharp, or has little loss, is the plasmon at 11.96 eV.", "For light polarised across c, the ε₂ of the transitions between bands is already over 1 at 0.3 eV, the lowest energy that is looked at, so no onset is given. A clear window, in which it stays under 1 just above the plasmon, is looked for only where the plasmon lies under 5 eV.", "At 633 nm, depending on the polarisation, it reflects 59% across c and 53% along c, a contrast of 6 points.", "The absorption of a small sphere of it in water has no strong, clear peak between 0.5 and 5 eV, but rises to 85 μm² per μm³ by 5 eV. The sphere's plasmon needs ε₁ near −3.5 and a small ε₂.", "From 3.47 eV to 3.82 eV, ε₁ is negative for one polarisation and positive for another, and that is the widest of several such stretches. But to count as hyperbolic it has to be larger in size than ε₂ in both, and no such range is 0.05 eV wide. Within that stretch it comes nearest at 3.60 eV, where ε is −0.84 + 8.4i across c and 0.91 + 9.0i along c."]}, "run_times": {"this_property": ["r²SCAN single point with independent-particle optics (10 atoms, 256 k-points, 128-point k-mesh for the optics, 169 bands, k·p interpolation between the k-points): 3.8 min on 4 vCPUs (Intel Xeon)."]}}